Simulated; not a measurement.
{"formula": "BaMn2FeSi2O9", "space_group": "C2", "property": "lattice thermal conductivity", "of": {"temperature_K": 300}, "method": {"name": "the phonons' Boltzmann equation with three-phonon, four-phonon and isotope scattering but none by spins, and wave-like tunnelling between branches, on forces from r²SCAN+U", "program": "The DFT code, phono3py 4.13 and FourPhonon 1.3, with our own scripts for the force constants", "known_error": "In our test of r²SCAN near 300 K on 7 crystals with such strongly damped phonons, it was typically a factor of 1.4 from the measured value, and mostly too low. None of those was a metal or a magnet, or held hydrogen."}, "notes": ["The crystal is taken as perfectly ordered, and any mixing of its elements on one kind of site, as in a solid solution, would usually lower the conductivity, and greatly if their masses differ widely.", "The conductivity is a mean over directions, for the perfect lattice as it is at 0 K, whether or not that survives to this temperature.", "The force constants were fitted to the forces in 142 randomly displaced supercells, with Born charges found by perturbation theory with PBEsol+U, on the crystal as relaxed in that, with a U of 3.5 eV on Fe and 3.9 eV on Mn.", "The forces are those of the ferrimagnetic state that was calculated, at 0 K. Heat that the spins carry is left out, and so is their scattering of phonons. That scattering would lower the lattice's part, above all where the spins are disordered. In our test at 300 K, MnF₂, MnO and MnTe, and NiO and Fe₂O₃ with a U, came out at 0.7 to 1.4 times their measured conductivities, but Cr₂O₃ at 3.4 times.", "The strongest bonds set the cubic forces' share, which says little of a loosely held atom.", "The carriers' medians are weighted by the heat that each mode carries, and that of the free path needn't be the product of the other two. These medians follow whichever modes still carry the heat, so more scattering can raise them.", "The carriers' speed along a direction is only its part that way, and the figures that name no direction are of the mean.", "Branches are counted from the lowest at each wavevector.", "The phonons' mesh has 210 wavevectors, and a listed mode's share of the heat is that of all its equivalent wavevectors together. The modes nearest Γ also stand for the longer waves that the mesh misses, so their shares, and those of the lowest frequencies, depend on the mesh. The four-phonon rates are sampled at random, so the lifetime and share of a mode that is scattered mostly that way can be far off.", "Tunnelling between branches is in the conductivity, and is left out of the shares of the heat and of the medians.", "An element's sites are numbered in the order in which the structure lists them.", "The heat capacity and the diffusivity too are the vibrations' alone.", "Wavevectors q are in the reciprocal axes of the conventional cell.", "The remaining notes are on the crystal's structure and ground state.", "In our tests on oxides, the gap in r²SCAN with a U missed measured ones by 0.5 eV on average, and was about as often too wide as too narrow.", "r²SCAN+U can choose the wrong magnetic order, or give one to a crystal that really has none.", "With a U, an order of the d orbitals can distort a crystal far more than it really does."], "caution": "Some of these results are doubtful; see the notes after them.", "structure": {"cell": {"a": 20.264, "b": 6.947, "c": 5.396, "beta": 96.05}, "sites": [["Ba", "4c", 0.2188, 0, 0.2377], ["Mn", "2a", 0, 0.251, 0], ["Mn", "2a", 0, 0.7813, 0], ["Mn", "2b", 0, 0.0321, 0.5], ["Mn", "2b", 0, 0.5109, 0.5], ["Fe", "4c", 0.1407, 0.4959, 0.2068], ["Si", "4c", 0.134, 0.7786, 0.7036], ["Si", "4c", 0.1392, 0.2313, 0.703], ["O", "4c", 0.042, 0.04, 0.203], ["O", "4c", 0.0483, 0.4794, 0.1793], ["O", "4c", 0.0533, 0.7738, 0.6735], ["O", "4c", 0.0592, 0.2565, 0.671], ["O", "4c", 0.1601, 0.0028, 0.713], ["O", "4c", 0.166, 0.6908, 0.4678], ["O", "4c", 0.1658, 0.6924, 0.9667], ["O", "4c", 0.1731, 0.3122, 0.9665], ["O", "4c", 0.1752, 0.3126, 0.4718]], "relaxed_in": "r²SCAN+U (U = 1.7 eV on Mn and 2.5 eV on Fe)", "starting_structure": "a calculated one from the Alexandria database"}, "values": {"conductivity_W_per_m_K": 1.5, "conductivity_by_axis_W_per_m_K": {"a": 0.97, "b": 1.5, "c": 1.9}, "isotopically_pure_conductivity_W_per_m_K": 1.5, "conductivity_in_100_nm_grains_W_per_m_K": 1.4, "conductivity_by_axis_within_one_100_nm_grain_W_per_m_K": {"a": 0.81, "b": 1.5, "c": 1.8}, "frequency_below_which_heat_is_carried_in_100_nm_grains_cm-1": {"50%": 82, "90%": 490}, "percent_of_heat_by_the_lowest_three_branches_in_100_nm_grains": 43, "lattice_thermal_diffusivity_mm2_per_s": 0.62, "isochoric_heat_capacity_MJ_per_m3_K": 2.37, "heat_carriers": {"median_free_path_nm": 3.9, "median_speed_km_per_s": 2.5, "median_lifetime_ps": 1.7, "percent_of_heat_capacity_that_carries_half_the_heat": 0.9}, "heat_carriers_along_the_best_direction": {"median_speed_km_per_s": 2.1, "median_lifetime_ps": 1.4, "percent_of_heat_capacity_that_carries_half_the_heat": 0.68}, "heat_carriers_along_the_worst_direction": {"median_speed_km_per_s": 2.5, "median_lifetime_ps": 12, "percent_of_heat_capacity_that_carries_half_the_heat": 0.07}, "frequency_below_which_heat_is_carried_cm-1": {"50%": 67, "90%": 479}, "percent_of_heat_by_frequency_cm-1": {"0 to 100": 60, "100 to 200": 17, "200 to 300": 6, "300 to 400": 3, "400 to 500": 6, "500 to 600": 4, "over 600": 3}, "percent_of_heat_by_branch": {"1": 19, "2": 23, "3": 8, "4": 5, "5": 2, "6": 1, "7 to 90": 41}, "modes_that_carry_the_most_heat": [{"branch": 3, "at": "q = (1/3, 0, 0)", "equivalent_wavevectors": 2, "frequency_cm-1": 30, "speed_km_per_s": 5.2, "lifetime_ps": 17, "percent_of_heat": 6.3}, {"branch": 1, "at": "q = (0, 0, 1/7)", "equivalent_wavevectors": 2, "frequency_cm-1": 27, "speed_km_per_s": 3.3, "lifetime_ps": 20, "percent_of_heat": 5.5}, {"branch": 1, "at": "q = (1/3, 0, −1/7)", "equivalent_wavevectors": 2, "frequency_cm-1": 31, "speed_km_per_s": 3.1, "lifetime_ps": 18, "percent_of_heat": 4.0}, {"branch": 2, "at": "q = (1/3, 0, 0)", "equivalent_wavevectors": 2, "frequency_cm-1": 17, "speed_km_per_s": 2.8, "lifetime_ps": 30, "percent_of_heat": 3.3}, {"branch": 2, "at": "q = (0, 1/5, 0)", "equivalent_wavevectors": 2, "frequency_cm-1": 33, "speed_km_per_s": 3.4, "lifetime_ps": 7.7, "percent_of_heat": 2.6}, {"branch": 2, "at": "q = (1/3, 0, 1/7)", "equivalent_wavevectors": 2, "frequency_cm-1": 37, "speed_km_per_s": 3.0, "lifetime_ps": 12, "percent_of_heat": 2.2}, {"branch": 2, "at": "q = (1/3, 1/5, 0)", "equivalent_wavevectors": 4, "frequency_cm-1": 37, "speed_km_per_s": 3.2, "lifetime_ps": 4.2, "percent_of_heat": 2.0}, {"branch": 2, "at": "q = (1/3, 0, −1/7)", "equivalent_wavevectors": 2, "frequency_cm-1": 35, "speed_km_per_s": 3.4, "lifetime_ps": 7.0, "percent_of_heat": 1.8}], "heat_capacity_weighted_anharmonic_linewidth_percent_of_frequency": 5.4, "cubic_forces_at_classical_thermal_displacements_percent_of_harmonic": 15, "four_phonon_percent_of_heat_carrying_phonons_scattering": 22, "tunnelling_percent_of_conductivity": 45}, "ground_state": {"method": "r²SCAN+U", "program": "dft", "energy_above_hull_meV_per_atom": 12, "magnetic_order": "ferrimagnetic"}, "notes_on_the_results": {"notes": ["The conductivity would be 24% higher without four-phonon scattering, and unchanged in the relaxation-time approximation.", "Our own correction for the longest sound waves, which phono3py's mesh samples poorly, gives 7% of the conductivity.", "The grains' walls are taken to scatter every phonon. The conductivity in grains includes 0.65 W/(m K) of tunnelling, which was calculated again with the walls' scattering added to the modes' widths. The values by axis within one grain include tunnelling.", "Tunnelling isn't calculated again for the mean values without four-phonon scattering and with one isotope of each element, but is held at 0.65 W/(m K).", "By the fitted force constants, the lowest optical mode at Γ is 70 cm⁻¹, with 45% of its kinetic energy on O (13% on O3), 19% on Si (11% on Si1), 17% on Ba and 11% on Fe; and the lowest mode of the waves that double the cell, at the zone-boundary point q = (1, 0, 0), is 31 cm⁻¹, moving the atoms mostly along b, with 40% of its kinetic energy on O, 30% on Ba and 18% on Si. Under 40 cm⁻¹ the fit can be off by tens of cm⁻¹, and can hide a weak instability. A mode can be low because its atoms are heavy, so these shares needn't show which atom is held most loosely. But a separate calculation by frozen waves gave 20 cm⁻¹ for the lowest mode of the waves that double the cell. So at least one of the two calculations is off there, and the conductivity may be too.", "At 300 K its phonons are strongly damped. Heat then also shifts their frequencies, which is left out, and can change the value by a third or more.", "In its harmonic spectrum, by frozen waves, a mode at Γ or on the zone's boundary is too soft, beside the calculation's noise, to be sure of its frequency or that it's real.", "The remaining notes are on the crystal's structure and ground state.", "The crystal's relaxation began in space group C2/m with 30 atoms in the primitive cell, and didn't keep that symmetry."]}, "run_times": {"this_property": ["Drawing of randomly displaced supercells: 6 s on 4 vCPUs (AMD EPYC).", "r²SCAN+U single point, 146 runs (spin-polarised): from 26 s (90 atoms, 6 k-points) to 5.7 min (150 atoms, 2×2×2 k-mesh) on 16 vCPUs, summing to 4.0 h.", "PBEsol+U single point, 2 runs (30 atoms, 30 k-points, spin-polarised): 24 to 89 s each on 4 vCPUs.", "PBEsol+U single point, 2 runs (30 atoms, 120 k-points, spin-polarised): 40 to 88 s each on 16 vCPUs (Intel Xeon).", "PBEsol+U search for the lowest filling of the orbitals (30 atoms, 9 k-points, spin-polarised, light settings): 51 s on 4 vCPUs (Intel Xeon).", "PBEsol+U relaxation (30 atoms, 48 k-points, spin-polarised, 6 steps): 44 s on 16 vCPUs (AMD EPYC).", "PBEsol+U single point with band energies, 2 runs (30 atoms, 120 k-points, spin-polarised): 92 s (bands at 125 k-points) and 1.7 min (bands at 66 k-points) on 16 vCPUs (Intel Xeon).", "PBEsol+U DFPT permittivity and Born charges with their ground state (30 atoms, 75 k-points, further k-points of its own for the field's response, spin-polarised): 4.3 min on 16 vCPUs (Intel Xeon).", "phono3py and FourPhonon, phonon Boltzmann transport with three-phonon scattering and randomly sampled four-phonon processes, after a fit of force constants to given forces (30 atoms, 210 three-phonon q-points): 26 min on 32 vCPUs (Intel Xeon).", "Together these used 80 vCPU-hours."]}}